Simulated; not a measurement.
{"formula": "CaRuO4", "space_group": "P-1", "property": "lattice thermal conductivity", "of": {"temperature_K": 300}, "method": {"name": "the phonons' Boltzmann equation with three-phonon, four-phonon and isotope scattering but none by spins, and wave-like tunnelling between branches, on forces from r²SCAN", "program": "The DFT code, phono3py 4.13 and FourPhonon 1.3, with our own scripts for the force constants", "known_error": "In our test of r²SCAN near 300 K on 44 crystals that are bonded in three dimensions, it lay typically 13% above single crystals' measured values and 50% above polycrystals', and one in ten was off by a factor of 2. None of those was a metal or a magnet, or held hydrogen."}, "notes": ["The crystal is taken as perfectly ordered, and any mixing of its elements on one kind of site, as in a solid solution, would usually lower the conductivity, and greatly if their masses differ widely.", "The conductivity is a mean over directions, for the perfect lattice as it is at 0 K, whether or not that survives to this temperature.", "The force constants were fitted to the forces in 70 randomly displaced supercells, with Born charges found by perturbation theory with PBEsol+U, on the crystal as relaxed in that, with a U of 3.5 eV on Ru.", "The forces are those of the antiferromagnetic state that was calculated, at 0 K. Heat that the spins carry is left out, and so is their scattering of phonons. That scattering would lower the lattice's part, above all where the spins are disordered. In our test at 300 K, MnF₂, MnO and MnTe, and NiO and Fe₂O₃ with a U, came out at 0.7 to 1.4 times their measured conductivities, but Cr₂O₃ at 3.4 times.", "The strongest bonds set the cubic forces' share, which says little of a loosely held atom.", "The carriers' medians are weighted by the heat that each mode carries, and that of the free path needn't be the product of the other two. These medians follow whichever modes still carry the heat, so more scattering can raise them.", "Branches are counted from the lowest at each wavevector.", "The phonons' mesh has 693 wavevectors, and a listed mode's share of the heat is that of all its equivalent wavevectors together. The modes nearest Γ also stand for the longer waves that the mesh misses, so their shares, and those of the lowest frequencies, depend on the mesh.", "Tunnelling between branches is in the conductivity, and is left out of the shares of the heat and of the medians.", "The grains' walls are taken to scatter every phonon. The values by axis within one grain have the bulk crystal's tunnelling.", "An element's sites are numbered in the order in which the structure lists them.", "The heat capacity and the diffusivity too are the vibrations' alone.", "Wavevectors q are in the reciprocal axes of the conventional cell.", "The remaining notes are on the crystal's structure and ground state.", "r²SCAN can choose the wrong magnetic order, or give one to a crystal that really has none."], "caution": "The crystal's structure or ground state is in some doubt; see the notes after the results.", "values": {"conductivity_W_per_m_K": 3.0, "conductivity_by_axis_W_per_m_K": {"a": 3.3, "b": 2.9, "c": 3.5}, "principal_conductivities_W_per_m_K": [2.3, 2.8, 4.0], "isotopically_pure_conductivity_W_per_m_K": 3.1, "conductivity_in_100_nm_grains_W_per_m_K": 2.5, "conductivity_by_axis_within_one_100_nm_grain_W_per_m_K": {"a": 2.8, "b": 2.4, "c": 2.9}, "frequency_below_which_heat_is_carried_in_100_nm_grains_cm-1": {"50%": 77, "90%": 244}, "percent_of_heat_by_the_lowest_three_branches_in_100_nm_grains": 67, "lattice_thermal_diffusivity_mm2_per_s": 1.2, "isochoric_heat_capacity_MJ_per_m3_K": 2.5, "heat_carriers": {"median_free_path_nm": 12, "median_speed_km_per_s": 2.7, "median_lifetime_ps": 3.9, "percent_of_heat_capacity_that_carries_half_the_heat": 1.3}, "frequency_below_which_heat_is_carried_cm-1": {"50%": 67, "90%": 224}, "percent_of_heat_by_frequency_cm-1": {"0 to 50": 31, "50 to 100": 39, "100 to 150": 10, "150 to 200": 7, "200 to 250": 5, "250 to 300": 2, "300 to 350": 2, "over 350": 4}, "percent_of_heat_by_branch": {"1": 22, "2": 27, "3": 23, "4": 3, "5": 2, "6": 2, "7 to 36": 20}, "modes_that_carry_the_most_heat": [{"branch": 3, "at": "q = (0, 1/9, −1/7)", "equivalent_wavevectors": 2, "frequency_cm-1": 51, "speed_km_per_s": 5.6, "lifetime_ps": 14, "percent_of_heat": 2.6}, {"branch": 3, "at": "q = (1/11, 0, 0)", "equivalent_wavevectors": 2, "frequency_cm-1": 34, "speed_km_per_s": 5.5, "lifetime_ps": 13, "percent_of_heat": 1.8}, {"branch": 2, "at": "q = (0, 1/9, 0)", "equivalent_wavevectors": 2, "frequency_cm-1": 27, "speed_km_per_s": 3.9, "lifetime_ps": 21, "percent_of_heat": 1.8}, {"branch": 3, "at": "q = (0, 0, 1/7)", "equivalent_wavevectors": 2, "frequency_cm-1": 45, "speed_km_per_s": 5.3, "lifetime_ps": 11, "percent_of_heat": 1.7}, {"branch": 3, "at": "q = (0, 1/9, 0)", "equivalent_wavevectors": 2, "frequency_cm-1": 39, "speed_km_per_s": 5.2, "lifetime_ps": 11, "percent_of_heat": 1.6}, {"branch": 1, "at": "q = (1/11, 0, −1/7)", "equivalent_wavevectors": 2, "frequency_cm-1": 25, "speed_km_per_s": 3.1, "lifetime_ps": 31, "percent_of_heat": 1.6}, {"branch": 2, "at": "q = (1/11, 0, −1/7)", "equivalent_wavevectors": 2, "frequency_cm-1": 29, "speed_km_per_s": 3.8, "lifetime_ps": 20, "percent_of_heat": 1.6}, {"branch": 2, "at": "q = (1/11, 0, 0)", "equivalent_wavevectors": 2, "frequency_cm-1": 21, "speed_km_per_s": 3.6, "lifetime_ps": 23, "percent_of_heat": 1.3}], "heat_capacity_weighted_anharmonic_linewidth_percent_of_frequency": 2.9, "cubic_forces_at_classical_thermal_displacements_percent_of_harmonic": 16, "four_phonon_percent_of_heat_carrying_phonons_scattering": 6, "tunnelling_percent_of_conductivity": 13}, "structure": {"cell": {"a": 5.057, "b": 5.333, "c": 6.475, "alpha": 111.15, "beta": 107, "gamma": 93.1}, "sites": [["Ca", "2i", 0.1125, 0.352, 0.2359], ["Ru", "2i", 0.3864, 0.1353, 0.7136], ["O", "2i", 0.1267, 0.3006, 0.5902], ["O", "2i", 0.2209, 0.058, 0.9002], ["O", "2i", 0.2961, 0.6467, 0.0876], ["O", "2i", 0.452, 0.7981, 0.5565]], "relaxed_in": "r²SCAN", "starting_structure": "a calculated one from the Alexandria database"}, "ground_state": {"method": "r²SCAN", "program": "dft", "energy_above_hull_meV_per_atom": 14, "magnetic_order": "antiferromagnetic"}, "notes_on_the_results": {"notes": ["The direction of the lowest principal value lies 34° from the normal to b and c.", "The conductivity would be 6% higher without four-phonon scattering, and unchanged in the relaxation-time approximation.", "Our own correction for the longest sound waves, which phono3py's mesh samples poorly, gives 11% of the conductivity.", "Tunnelling isn't calculated again for the mean values without four-phonon scattering, with one isotope of each element and in grains, but is held at 0.38 W/(m K).", "By the fitted force constants, the lowest optical mode at Γ is 119 cm⁻¹, with 60% of its kinetic energy on Ru, 27% on O (12% on O1) and 13% on Ca; and the lowest mode of the waves that double the cell, at q = (0, 0, 1/2), is 62 cm⁻¹, with 50% of its kinetic energy on Ru, 25% on Ca and 24% on O (11% on O3).", "A separate calculation of its harmonic spectrum, by frozen waves, found no imaginary mode at its own wavevectors.", "The remaining notes are on the crystal's structure and ground state.", "The crystal's relaxation began in space group I4_1/a with 12 atoms in the primitive cell, and didn't keep that symmetry.", "Another structure of this formula, one from OQMD in space group Pbcn, lies 10 meV per atom below the crystal.", "Without a U, the gap in r²SCAN of a compound with moments on an open d shell can be several times too narrow.", "The ground state leaves out spin–orbit coupling, which is strong on Ru, and can change or remove the moments, and with them the order and any gap."]}, "run_times": {"this_property": ["Drawing of randomly displaced supercells: 2 s on 4 vCPUs (AMD EPYC).", "r²SCAN single point, 74 runs (spin-polarised): from 21 s (72 atoms, 6 k-points) to 1.9 min (120 atoms, 12 k-points) on 16 vCPUs (AMD EPYC), summing to 70 min.", "PBEsol+U single point, 4 runs (24 atoms, spin-polarised): from 8 s (18 k-points, light settings) to 21 s (32 k-points) on 4 vCPUs (AMD EPYC), summing to 53 s.", "PBEsol+U single point, 2 runs (24 atoms, spin-polarised): 20 s (144 k-points) and 27 s (140 k-points) on 16 vCPUs (AMD EPYC).", "PBEsol+U search for the lowest filling of the orbitals, 2 runs (24 atoms, 12 k-points, spin-polarised, light settings): 5 to 7 s each on 4 vCPUs (AMD EPYC).", "PBEsol+U relaxation (24 atoms, 80 k-points, spin-polarised, 6 steps): 33 s on 16 vCPUs (AMD EPYC).", "PBEsol+U single point with band energies, 2 runs (24 atoms, 140 k-points, spin-polarised): 26 s (bands at 38 k-points) and 54 s (bands at 236 k-points) on 16 vCPUs (AMD EPYC).", "PBEsol+U DFPT permittivity and Born charges with their ground state (24 atoms, 90 k-points, 144-point k-mesh for the field's response in a reduced basis, spin-polarised): 8.6 min on 16 vCPUs (AMD EPYC).", "phono3py and FourPhonon, phonon Boltzmann transport with three-phonon scattering and randomly sampled four-phonon processes, after a fit of force constants to given forces (12 atoms, 693 three-phonon q-points): 8.7 min on 16 vCPUs (Intel Xeon).", "Together these used 24 vCPU-hours."]}}